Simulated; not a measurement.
{"formula": "FrMgI3", "space_group": "P6_3/mmc", "property": "refractive index and optical absorption", "method": {"name": "r²SCAN+rVV10 by independent particles, moved to HSE06's gap, without excitons, local fields, phonons or spin–orbit coupling", "program": "dft", "known_error": "In our tests on 54 crystals with direct gaps over 1.2 eV, it missed the refractive index measured below the gap by 3% on average, while Abbe numbers were about a quarter too high, and absorption near the edge was often only half the measured."}, "notes": ["If p, d or f levels of I form a band edge, spin–orbit coupling mixes them, which can brighten a weak or forbidden transition, though not one that parity forbids, and can shrink the spread between polarisations.", "The onsets rest on HSE06's gap, which is too narrow in such halides, and leave out excitons, which lower a real edge and so take back part of that error. In our tests on five, that gap lay from 1.5 eV under the measured edge of absorption to 0.3 above it.", "Coordinates of k are in the reciprocal axes of the conventional cell.", "The remaining notes are on the crystal's structure and ground state.", "Nearly all the compounds of Fr from which the hull is built are copies of like elements' compounds, so a missing competing phase is likelier than usual.", "The gap of a halide in r²SCAN+rVV10 is typically 25 to 35% too narrow, by our tests.", "With spin–orbit coupling a gap in r²SCAN+rVV10 is usually too narrow, so it needn't be nearer the real one than the gap without."], "caution": "Some of these results are doubtful; see the notes after them.", "structure": {"cell": {"a": 8.218, "c": 6.96}, "sites": [["Fr", "2c", "1/3", "2/3", 0.25], ["Mg", "2a", 0, 0, 0], ["I", "6h", 0.8356, 0.6712, 0.25]], "relaxed_in": "r²SCAN+rVV10", "starting_structure": "a guess, made by putting other elements into another crystal's structure, with its cell estimated from like compounds, by learned potentials and a fit to DFT's volumes"}, "values": {"refractive_index_at_long_wavelengths": 1.95, "electronic_permittivity": 3.8, "refractive_index_at_589_nm": 2.0, "birefringence_at_long_wavelengths": 0.001, "birefringence_at_589_nm": 0.002, "abbe_number": 26, "onset_of_direct_absorption_at_1_per_μm_eV": 4.67, "onset_above_band_gap_eV": 0.64, "onset_of_direct_absorption_at_10_per_μm_eV": 5.61, "direct_absorption_at_589_nm_per_μm": 0, "efficiency_of_an_ideal_solar_cell_0.5_μm_thick_by_direct_absorption_percent": 0.0}, "ground_state": {"method": "r²SCAN+rVV10", "program": "dft", "energy_above_hull_meV_per_atom": 0, "magnetic_order": "none"}, "notes_on_the_results": {"notes": ["Every transition is moved up by 0.43 eV, which makes the least direct gap 4.18 eV, as in HSE06. The band gap in HSE06 is 4.03 eV, and without phonons nothing is absorbed between the two.", "The transition across r²SCAN+rVV10's least direct gap, at a point near k = (0, 0, 0.25), is forbidden or nearly so: its Kane energy 2|p|²/m is under 0.01 eV. The first transition at that point whose mean Kane energy is 1 eV or more lies 0.87 eV higher.", "Direct absorption that is under 1 per μm, but can still matter in a thick piece, begins at the least direct gap of 4.18 eV.", "Some polarisation reaches 1 per μm at 4.64 eV, and at 4.87 eV all of them do, a spread of 0.22 eV. By axis, it is first reached at 4.64 eV across c and 4.87 eV along c.", "Up to 11 eV, the mean ε₂, smoothed by 0.1 eV, has a peak of 9.3 at 7.3 eV.", "Spin–orbit coupling, which is left out, narrows the least direct gap by 0.29 eV, and may move the onsets by as much.", "The remaining notes are on the crystal's structure and ground state.", "An estimate puts this formula's other structure higher. It rests on a stored DFT result in the DFT code's r²SCAN, shifted by a fit to the scale of the DFT code's r²SCAN+rVV10. Only the shift depends on a structure that a learned potential relaxed."]}, "run_times": {"this_property": ["HSE06 single point with band energies (10 atoms, 3×3×3 k-mesh, bands at 6 k-points): 22 s on 32 vCPUs (Intel Xeon).", "r²SCAN+rVV10 single point with independent-particle optics, 2 runs (10 atoms, 4×4×4 k-mesh): 23 s (1 k-point for the optics, 31 empty bands) and 4.4 min (68 empty bands, k·p interpolation between the k-points) on 4 vCPUs (AMD EPYC).", "Together these used 31 vCPU-minutes."]}}